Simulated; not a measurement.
{"formula": "Cs4KLiGa2F12", "space_group": "R-3m", "property": "Seebeck coefficient against doping and temperature", "of": {"carriers": "electrons"}, "method": {"name": "Boltzmann equation at a constant relaxation time, on HSE06's bands with spin–orbit coupling, as our own script fitted them to its levels and r²SCAN's", "program": "The DFT code and BoltzTraP2 26.3.1", "known_error": "In our only tests with gaps over 1 eV in r²SCAN, on three oxides and TiCoSb, whose gaps reach 2.2 eV, it fell short of all 14 measured coefficients, typically by a third. Our checks add no k-points between the lines that a note describes, so a value can occasionally be off by several times what they show, above all where many bands cross near an edge, as in a supercell."}, "notes": ["Each mass is that of one parabolic band with as many electrons and the same conductivity or Seebeck coefficient.", "The values without an axis are for grains of all orientations side by side.", "While one sign of carrier conducts, the coefficient depends on how the relaxation time changes with energy, and not on its length. The second set of values has scattering in proportion to the density of states, which in doped crystals missed measurements by more, nearly always falling short, and sometimes had the wrong sign.", "The highest power factor is sought among the dopings of 10¹⁷ to 10²¹ per cm³ that give the coefficient the carriers' own sign, and leave the Fermi level within 0.5 eV of the gap.", "Doping only moves the Fermi level in the static crystal's bands, which is crude at 10²¹ per cm³. Phonon drag and polarons are left out, and whether the crystal can be so doped or so heated isn't calculated.", "The remaining notes are on the crystal's structure and ground state.", "The gap of a halide in r²SCAN is typically 25 to 35% too narrow, by our tests."], "caution": "Some of these results are doubtful; see the notes after them.", "values": {"net_doping_per_cm3": [1e+18, 1e+19, 1e+20, 1e+21], "seebeck_coefficient_microvolt_per_K": {"300 K": [-396, -206, -65, null], "600 K": [-487, -292, -119, null], "900 K": [-540, -344, -160, null]}, "seebeck_coefficient_with_scattering_by_density_of_states_microvolt_per_K": {"300 K": [-352, -166, -43, null], "600 K": [-440, -246, -84, null], "900 K": [-491, -296, -118, null]}, "seebeck_coefficient_by_axis_microvolt_per_K": {"a": {"300 K": [-396, -206, -65, null], "600 K": [-487, -292, -120, null], "900 K": [-540, -344, -161, null]}, "c": {"300 K": [-396, -206, -65, null], "600 K": [-487, -292, -119, null], "900 K": [-540, -343, -159, null]}}, "conductivity_over_relaxation_time_1e18_per_ohm_m_s": {"300 K": [0.059, 0.58, 5.6, null], "600 K": [0.057, 0.57, 5.5, null], "900 K": [0.056, 0.56, 5.4, null]}, "conductivity_over_relaxation_time_by_axis_1e18_per_ohm_m_s": {"a": {"300 K": [0.058, 0.57, 5.5, null], "600 K": [0.056, 0.56, 5.4, null], "900 K": [0.055, 0.55, 5.3, null]}, "c": {"300 K": [0.061, 0.61, 5.8, null], "600 K": [0.059, 0.59, 5.7, null], "900 K": [0.058, 0.57, 5.6, null]}}, "fermi_level_above_the_conduction_band_bottom_eV": {"300 K": [-0.05, 0.02, 0.16, null], "600 K": [-0.16, -0.04, 0.14, null], "900 K": [-0.29, -0.11, 0.12, null]}, "conductivity_mass_in_electron_masses": {"300 K": [0.48, 0.48, 0.5, null], "600 K": [0.49, 0.49, 0.51, null], "900 K": [0.51, 0.51, 0.52, null]}, "seebeck_mass_in_electron_masses": {"300 K": [0.47, 0.47, 0.48, null], "600 K": [0.48, 0.48, 0.48, null], "900 K": [0.48, 0.48, 0.48, null]}, "highest_power_factor_over_relaxation_time_1e10_W_per_m_K2_s": {"300 K": 2.9, "600 K": 7.9, "900 K": 14}, "doping_at_that_power_factor_per_cm3": {"300 K": 3e+19, "600 K": 8e+19, "900 K": 1e+20}, "seebeck_coefficient_at_that_power_factor_microvolt_per_K": {"300 K": -130, "600 K": -132, "900 K": -139}, "gap_of_these_bands_eV": 8.67}, "structure": {"cell": {"a": 6.311, "c": 30.552}, "sites": [["Cs", "6c", 0, 0, 0.1331], ["Cs", "6c", 0, 0, 0.2862], ["K", "3a", 0, 0, 0], ["Li", "3b", 0, 0, 0.5], ["Ga", "6c", 0, 0, 0.416], ["F", "18h", 0.1369, 0.8631, 0.4556], ["F", "18h", 0.143, 0.857, 0.6181]], "relaxed_in": "r²SCAN", "starting_structure": "a calculated one from the Materials Project"}, "ground_state": {"method": "r²SCAN", "program": "dft", "energy_above_hull_meV_per_atom": 0, "magnetic_order": "none"}, "notes_on_the_results": {"notes": ["The bands are r²SCAN's, corrected by a fit to HSE06's own levels at 34 k-points. Near the edges the fit misses a point that is left out of it by about 4 meV, on average.", "The bands have a gap of 8.67 eV, against a gap of 7.35 eV in r²SCAN with spin–orbit coupling.", "Within 0.3 eV of their bottom, the conduction bands have minima at Γ (one valley).", "The sums count the calculated bands' states within 1.2 eV of the band edges, with BoltzTraP2's limit on the Fermi function's argument (fd._FD_XMAX) set to 60. For the second set, our script finds the mean squared velocity at each energy in bins of 0.005 meV, on up to eight randomly shifted k-meshes.", "BoltzTraP2 interpolated the bands from 146 k-points that symmetry leaves distinct, and misses further points near the edges by about 1 meV. The crystal's lattice planes lie up to 10.2 Å apart, so each k-point near a band edge was put on a line of 12 across the zone, at right angles to those planes. As a check, the sums were repeated with lines of half as many, and with a Fourier series that is smoother from one line to the next, each time with other random shifts. That changes the given tables of Seebeck coefficients and conductivities by 3% or less, with a coefficient's size taken as at least 86 μV/K and at most 500.", "A null Seebeck coefficient at one doping is where the Fermi level would lie over 0.5 eV beyond the gap, which wasn't calculated."]}, "run_times": {"this_property": ["r²SCAN+SOC single point with band energies, 4 runs (20 atoms, 32 k-points): from 12 s (bands at 4 k-points) to 34 s (bands at 46 k-points) on 16 vCPUs (AMD EPYC), summing to 81 s.", "Gaussian-process model of a hybrid's correction to the bands, 3 runs: 1 s each on 4 vCPUs (Intel Xeon), summing to 3 s.", "HSE06+SOC single point with band energies, 3 runs (20 atoms, 16 k-points, light settings): from 84 s to 2.0 min (both of those: bands at 9 k-points) on 32 vCPUs (AMD EPYC), summing to 5.3 min.", "r²SCAN+SOC single point with band energies (20 atoms, 32 k-points, bands at 92 k-points): 2.0 min on 16 vCPUs (Intel Xeon).", "BoltzTraP2, band interpolation and Boltzmann transport, 3 runs (20 atoms, 29 bands): from 48 s to 67 s (both of those: 146 irreducible k-points) on 4 vCPUs (AMD EPYC), summing to 2.8 min.", "BoltzTraP2, band interpolation and search for valleys (20 atoms, 29 bands, 60 irreducible k-points): 4 s on 4 vCPUs (AMD EPYC).", "Together these used 3.9 vCPU-hours."]}}